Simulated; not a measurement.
{"formula": "CeCuNTe", "space_group": "P4/nmm", "property": "electric field gradients and quadrupole couplings", "method": {"name": "r²SCAN", "program": "dft", "known_error": "In our tests on 74 crystals, 83 quadrupole couplings of various elements lay typically 10% from the measured ones, and within 25% four times in five, though small ones can be far off."}, "notes": ["The gradients are for atoms at rest. Vzz is the tensor's principal value of largest size. A coupling is the size of eQVzz/h, for the isotope's tabulated quadrupole moment Q (Stone, IAEA, INDC(NDS)-0833, 2021).", "Spin–orbit coupling is left out, which can move the gradients at and beside Ce and Te. In our tests it moved some heavy elements' by next to nothing, and Bi's in Bi₂Se₃ by over half.", "The remaining notes are on the crystal's structure and ground state.", "The ground state's two gaps alone don't show whether spin–orbit coupling has inverted the bands.", "r²SCAN puts Cu's and Ag's filled d levels too high, so such a compound's gap is typically 0.6 to 1.1 eV too narrow, and can close.", "With spin–orbit coupling a gap in r²SCAN is usually too narrow, unless the bands are inverted, so it needn't be nearer the real one than the gap without."], "values": {"sites": {"Ce": {"Vzz_1e21_V_per_m2": null}, "Cu": {"Vzz_1e21_V_per_m2": -0.27, "asymmetry": 0.0, "Vzz_axis": "along c", "isotope": "63Cu", "quadrupole_coupling_size_MHz": 1.42, "highest_NQR_line_MHz": 0.712}, "N": {"Vzz_1e21_V_per_m2": 0.6, "asymmetry": 0.0, "isotope": "14N", "quadrupole_coupling_size_MHz": 0.298, "highest_NQR_line_MHz": 0.223}, "Te": {"Vzz_1e21_V_per_m2": 6.17, "asymmetry": 0.0}}}, "structure": {"origin_choice": 2, "cell": {"a": 4.052, "c": 9.425}, "sites": [["Ce", "2c", 0.25, 0.25, 0.3848], ["Cu", "2a", 0.75, 0.25, 0], ["N", "2b", 0.75, 0.25, 0.5], ["Te", "2c", 0.25, 0.25, 0.8211]], "relaxed_in": "r²SCAN", "starting_structure": "a calculated one, made by putting other elements into a structure from the Materials Project or the Crystallography Open Database and relaxing it with the learned potential PET-OMat"}, "ground_state": {"method": "r²SCAN", "program": "dft", "energy_above_hull_meV_per_atom": 2, "magnetic_order": "none"}, "notes_on_the_results": {"notes": ["In 10²¹ V/m², Vzz comes out as +15.5 (asymmetry 0.00) at Ce. That isn't given as a value, since the f shell may be partly filled, and this calculation can't be relied on for which of its orbitals are filled.", "By Löwdin's projections, Cu's d orbitals hold 9.83 electrons, and dxy + dx²−y² − (dxz + dyz)/2 − dz² is +0.01, with z along the axis of Vzz. These counts move charge from anions to cations, so they compare only between sites with like neighbours, and to about 0.03 electron. A positive imbalance makes Vzz more positive, but uneven p orbitals, which aren't counted, often outweigh it."]}, "run_times": {"this_property": ["r²SCAN single point with electric field gradients (8 atoms, 256 k-points): 38 s on 4 vCPUs (Intel Xeon).", "r²SCAN single point (8 atoms, 256 k-points): 36 s on 4 vCPUs (Intel Xeon).", "Together these used 4.9 vCPU-minutes."]}}